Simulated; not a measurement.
{"formula": "IrCu2", "space_group": "P-3m1", "property": "orbital make-up of the electronic states", "method": {"name": "r²SCAN, with Löwdin's projections of the states", "program": "our DFT code", "known_error": "In our tests on 61 crystals, our DFT code and VASP agreed within 0.05 eV on a centre and 1 point on a share nine times in ten, but another choice of orbitals often changes a share by 10 to 60% of itself, and typically moves a centre by 0.1 eV, or by 0.3 for an early metal's d and 0.7 for a metal's p."}, "notes": ["Our DFT code projects the states on free atoms' orbitals, made orthogonal by Löwdin's method, and our own script averages over energy, so counts and shares are approximate.", "A shell's centre is the mean energy of the middle 80% of its filled states, over all its element's atoms, and its marks are the means around their 10% and 90% points. Its count includes its share of the bonds, so a formally empty shell has one too.", "Energies are from the Fermi level, and states are counted down to −12 eV. A shell may have gaps between its marks, so its centre is a mean and needn't be a level. Weight in a distant band can pull a mark far out, and the centre too.", "Densities of states are of both spins, and are converged to about 5%, except beside narrow peaks and in dips. Those at the Fermi level are averaged over about 0.1 eV, so beside a steep edge they take in its tail.", "The rest of the states lies in shells that aren't named, such as most elements' outer s, or in no orbital, as between the atoms. Most metals' empty p shells aren't projected on, so their neighbours' counts and shares take in part of that weight.", "These states are calculated without spin–orbit coupling, which would split Ir 5d."], "structure": {"cell": {"a": 2.639, "c": 6.292}, "sites": [["Ir", "1a", 0, 0, 0], ["Cu", "2d", "1/3", "2/3", 0.342]], "relaxed_in": "r²SCAN", "starting_structure": "a calculated one from the Alexandria database"}, "values": {"filled_shells": {"Ir 5d": {"electrons_per_atom": 8.0, "centre_eV": -3.41, "lower_mark_eV": -6.3, "upper_mark_eV": -0.6}, "Cu 3d": {"electrons_per_atom": 9.8, "centre_eV": -2.78, "lower_mark_eV": -4.3, "upper_mark_eV": -1.4}}, "states_at_the_fermi_level_per_eV_per_atom": 0.65, "mean_states_per_eV_per_atom_in_ranges_from_the_fermi_level": {"−1.5 to 0 eV": 1.01, "−0.3 to 0 eV": 0.63, "0 to 0.3 eV": 0.68, "0 to 1.5 eV": 0.4}, "shares_at_the_fermi_level_percent": {"Ir 5d": 69, "Cu 3d": 18, "the rest": 14}, "states_at_the_fermi_level_per_eV_per_atom_of_its_element": {"Ir 5d": 1.34, "Cu 3d": 0.17}}, "ground_state": {"method": "r²SCAN", "program": "our DFT code", "energy_above_hull_meV_per_atom": 56, "magnetic_order": "none"}, "notes_on_the_results": {"notes": ["Within 1.5 eV of the Fermi level the density of states, per eV and atom and averaged over about 0.1 eV, is highest (1.72) at the lower end of that range. Within 1.5 eV of the Fermi level it is lowest (0.31) at +0.75 eV.", "The remaining notes are on the crystal's structure and ground state.", "Spin–orbit coupling takes the ground state's density of states at the Fermi level from 0.65 to 0.79 per eV per atom."]}, "run_times": {"this_property": ["Our DFT code, r²SCAN single point with density of states (3 atoms, 1,350 k-points, 9,251-point k-mesh for the density of states): 33 s on 4 vCPUs (Intel Xeon)."]}}